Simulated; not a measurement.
{"formula": "MgSe", "space_group": "Fm-3m", "property": "doping limits", "method": {"name": "r²SCAN supercells of the charged native defects, at one k-point, corrected for their size, and set against HSE06's band edges", "program": "VASP 6.6.1, with our DFT code for the band edges and the permittivity, and pydefect 0.10.1 for the correction", "known_error": "Where two crystals' limits differed by 0.75 eV or more, the one with the lower value had reached the higher measured carrier density in 26 of 26 p-type pairs, mostly against three oxides, and 36 of 47 n-type ones, and in wide gaps the limits can be too hopeful by 0.7 eV or more."}, "notes": ["The limits are from vacancies of Mg and Se; interstitial Mg and Se; the antisites Se on Mg and Mg on Se. Net charges are in brackets, with any spin. With its electrons paired, each is taken at its usual charges, or, if it has none, at growing charges of both signs, up to one that is too great for it, and beyond 4 only as far as its ions' full charges lead. Unpaired electrons are tried where one of those states has a level for them. A listed state needn't be the defect's stable one anywhere in the gap, and at a high charge may include carriers that the host traps beside it. The supercell has 54 atoms, and its images lie 11.6 Å apart. There, at one mean-value k-point, away from Γ, VASP relaxed 35 defect structures with PBEsol, and then, with r²SCAN, each defect's best at each charge that it held. A relaxation stops, often at its first step in the second functional, once it is predicted to gain under 4 meV more in the first or 8 meV in the second, and that gain is counted. One that runs out of steps may have up to 50 meV left. The size correction (after Kumagai and Oba) uses a static permittivity of 17.2.", "A limit is the Fermi level at which the first of these native defects costs nothing, and says nothing of whether a dopant dissolves or is shallow.", "The remaining notes are on the crystal's structure and ground state.", "A real form can lie above another if it is made at high pressure or temperature. DFT can also misrank two forms, as r²SCAN puts rutile above anatase, and hcp Co above bcc.", "The gap in r²SCAN is typically 20 to 30% too narrow, by our tests."], "values": {"host_band_gap_eV": 2.66, "p_type_limit_above_valence_band_eV": -0.13, "n_type_limit_below_conduction_band_eV": -0.33, "growth_for_these_limits": "the best for each doping"}, "structure": {"cell": {"a": 5.473}, "sites": [["Mg", "4a", 0, 0, 0], ["Se", "4b", 0.5, 0.5, 0.5]], "relaxed_in": "r²SCAN", "starting_structure": "a measured one from the Crystallography Open Database"}, "ground_state": {"method": "r²SCAN", "program": "our DFT code", "energy_above_hull_meV_per_atom": 11, "magnetic_order": "none"}, "notes_on_the_results": {"notes": ["Aligned by the mean electrostatic potential, HSE06's valence-band top lies 0.32 eV below r²SCAN's, and its conduction-band bottom 0.11 eV below r²SCAN's, whose gap is 2.44 eV with the supercell's settings. The chemical potentials are bounded by the crystal's competing phases, calculated in our DFT code with r²SCAN at 0 K. Any lower form of its own formula is ignored.", "p-type limit: −0.13 eV, counted from the valence-band top into the gap, and so inside the band. Only with the Fermi level there would Se on Mg (2+) and the Se vacancy (2+) cost nothing. In a gap this wide, the error in that edge leaves it open whether p-type doping is hindered. This is in the growth that favours p-type doping most, with chemical potentials, counted from the elements at 0 K, of −2.78 eV for Mg and −0.15 eV for Se.", "In that growth, with the Fermi level at the valence-band top, the formation energies, in the order in which the donors would pin it, are 0.26 eV for Se on Mg (2+), 0.26 eV for the Se vacancy (2+), 1.34 eV for interstitial Mg (2+), 3.06 eV for Mg on Se (4+), 3.53 eV for Mg on Se (3+, spin 1/2), 1.36 eV for Se on Mg (+, spin 1/2), 2.14 eV for the Se vacancy (+, spin 1/2), 4.52 eV for Mg on Se (2+), 3.94 eV for interstitial Mg (+, spin 1/2) and 6.71 eV for Mg on Se (+, spin 1/2). Se on Mg (2+) has 6 Se at 2.67 Å, where Mg had 6 Se at 2.74 Å.", "n-type limit: −0.33 eV, counted from the conduction-band bottom into the gap, and so inside the band. Only with the Fermi level there would the Mg vacancy (2−) cost nothing. In a gap this wide, the error in that edge leaves it open whether n-type doping is hindered. This is in the growth that favours n-type doping most, with chemical potentials, counted from the elements at 0 K, of 0.00 eV for Mg and −2.92 eV for Se, in equilibrium with elemental Mg.", "In that growth, with the Fermi level at the conduction-band bottom, the formation energies, in the order in which the acceptors would pin it, are 0.66 eV for the Mg vacancy (2−), 2.95 eV for the Se vacancy (2−), 7.77 eV for Se on Mg (4−), 5.23 eV for Mg on Se (2−), 5.93 eV for Se on Mg (2−), 7.33 eV for interstitial Se (2−), 4.16 eV for Mg on Se (−, spin 1/2) and 6.96 eV for Se on Mg (−, spin 1/2). Where a defect costs more at a greater charge, by these energies it never takes that charge with the Fermi level in the gap. Around the Mg vacancy (2−), its 6 nearest Se (at first 2.74 Å away) move about 0.1 Å outwards.", "HSE06 often falls short in a gap this wide. DD-RSH-CAM, a hybrid whose exact exchange follows the crystal's screening in r²SCAN, puts the band edges 3.1 eV apart, by our DFT code and without spin–orbit coupling. With its edges in place of HSE06's, the same defects would give a p-type limit of 0.10 eV and an n-type limit of −0.13 eV. In our tests on four oxides and nitrides, published n-type limits lay within about 0.2 eV of DD-RSH-CAM's, and three p-type ones between the two hybrids'.", "Se on Mg (4+) and Se on Mg (3+) are left out, since each doesn't hold that charge here, and takes electrons from the valence band or from distant atoms. The Se vacancy (−), interstitial Se (−), Se on Mg (3−), Mg on Se (4−) and Mg on Se (3−) are left out, since each doesn't hold that charge here, and gives electrons to the conduction band or to distant atoms. Whether a defect holds a charge was tested only in PBEsol or r²SCAN, so a state that is left out might be held with the Fermi level between r²SCAN's band edge and HSE06's. The p-type limit lies beyond r²SCAN's own band edge, so such a state could pin the Fermi level sooner. A hole or an electron in a wide orbital that is made of a band's own states is taken to move with that band's edge from r²SCAN to HSE06. The formation energies above include that change, which is −0.22 eV for the Se vacancy (2−).", "The remaining notes are on the crystal's structure and ground state.", "The crystal lies 11 meV per atom above another structure of this formula, one from the Materials Project in space group P6_3mc."]}, "run_times": {"this_property": ["Our DFT code, r²SCAN single point (2 atoms, 6×6×6 k-mesh): 4 s on 4 vCPUs (AMD EPYC).", "Our DFT code, HSE06 single point with band energies (2 atoms, 6×6×6 k-mesh, bands at 1 k-point): 6 s on 16 vCPUs (AMD EPYC).", "Our DFT code, r²SCAN single point with band energies (2 atoms, 432 k-points, bands at 4 k-points): 6 s on 4 vCPUs (AMD EPYC).", "Our DFT code, r²SCAN DFPT Γ-point phonons, permittivity and Born charges with their ground state (2 atoms, 6×6×6 k-mesh, further k-points of its own for the field's response): 9 s on 4 vCPUs (Intel Xeon).", "pydefect, finite-size charge corrections, 53 runs: 2 to 4 s each on 4 vCPUs, summing to 2.6 min.", "Our DFT code, r²SCAN DFPT permittivity and Born charges with their ground state (2 atoms, 6×6×6 k-mesh, further k-points of its own for the field's response): 7 s on 4 vCPUs (AMD EPYC).", "Our DFT code, RPA@r²SCAN dielectric matrix at one q-point with its ground state (2 atoms, 2×2×2 k-mesh, 368 empty bands, 150 eV screening cutoff): 2 s on 4 vCPUs (AMD EPYC).", "Our DFT code, DD-RSH-CAM single point (2 atoms, 6×6×6 k-mesh): 4 s on 16 vCPUs (AMD EPYC).", "Our DFT code, DD-RSH-CAM's screened stand-in single point with band energies (2 atoms, 6×6×6 k-mesh, bands at 1 k-point): 5 s on 16 vCPUs (AMD EPYC).", "Its runs, timed or not, include those on the perfect crystal, and any on an element, but not those behind its hull of competing phases."]}}